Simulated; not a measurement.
{"formula": "Sc3MgZr4", "space_group": "P-1", "property": "orbital make-up of the electronic states", "method": {"name": "r²SCAN, with Löwdin's projections of the states", "program": "our DFT code", "known_error": "In our tests on 61 crystals, our DFT code and VASP agreed within 0.05 eV on a centre and 1 point on a share nine times in ten, but another choice of orbitals often changes a share by 10 to 60% of itself, and typically moves a centre by 0.1 eV, or by 0.3 for an early metal's d and 0.7 for a metal's p."}, "notes": ["Our DFT code projects the states on free atoms' orbitals, made orthogonal by Löwdin's method, and our own script averages over energy, so counts and shares are approximate.", "A shell's centre is the mean energy of the middle 80% of its filled states, over all its element's atoms, and its marks are the means around their 10% and 90% points. Its count includes its share of the bonds, so a formally empty shell has one too.", "Energies are from the Fermi level, and states are counted down to −17 eV. A shell may have gaps between its marks, so its centre is a mean and needn't be a level. Weight in a distant band can pull a mark far out, and the centre too.", "Densities of states are of both spins, and are converged to about 5%, except beside narrow peaks and in dips. Those at the Fermi level are averaged over about 0.1 eV, so beside a steep edge they take in its tail.", "The rest of the states lies in shells that aren't named, such as most elements' outer s, or in no orbital, as between the atoms. Most metals' empty p shells aren't projected on, so their neighbours' counts and shares take in part of that weight.", "The d shell of Sc is wide enough to take in part of the neighbours' states, so its weight in the filled states and at the Fermi level can be too high."], "values": {"filled_shells": {"Sc 3d": {"electrons_per_atom": 1.8, "centre_eV": -0.99, "lower_mark_eV": -2.3, "upper_mark_eV": -0.2}, "Zr 4d": {"electrons_per_atom": 3.2, "centre_eV": -1.3, "lower_mark_eV": -2.5, "upper_mark_eV": -0.3}}, "states_at_the_fermi_level_per_eV_per_atom": 1.07, "mean_states_per_eV_per_atom_in_ranges_from_the_fermi_level": {"−1.5 to 0 eV": 1.13, "−0.3 to 0 eV": 1.1, "0 to 0.3 eV": 0.99, "0 to 1.5 eV": 1.3}, "shares_at_the_fermi_level_percent": {"Sc 3d": 41, "Zr 4d": 41, "the rest": 18}, "states_at_the_fermi_level_per_eV_per_atom_of_its_element": {"Sc 3d": 1.18, "Zr 4d": 0.87}}, "structure": {"cell": {"a": 3.132, "b": 6.159, "c": 10.488, "alpha": 103.78, "beta": 90.81, "gamma": 103.86}, "sites": [["Sc", "1a", 0, 0, 0], ["Sc", "2i", 0.0997, 0.6463, 0.7391], ["Mg", "1e", 0.5, 0.5, 0], ["Zr", "2i", 0.1903, 0.8784, 0.2522], ["Zr", "2i", 0.3618, 0.2367, 0.5149]], "relaxed_in": "r²SCAN", "starting_structure": "a calculated one from the Alexandria database"}, "ground_state": {"method": "r²SCAN", "program": "our DFT code", "energy_above_hull_meV_per_atom": 78, "magnetic_order": "none"}, "notes_on_the_results": {"notes": ["Within 1.5 eV of the Fermi level the density of states, per eV and atom and averaged over about 0.1 eV, is highest (1.52) at +1.00 eV. Within 1.5 eV of the Fermi level it is lowest (0.91) at +0.15 eV."]}, "run_times": {"this_property": ["Our DFT code, r²SCAN single point with density of states (8 atoms, 288 k-points, 1,848-point k-mesh for the density of states): 42 s on 16 vCPUs (AMD EPYC)."]}}